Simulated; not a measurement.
{"formula": "Pu3I7Cl", "space_group": "P3m1", "property": "magnetic ground state among collinear orders", "method": {"name": "r²SCAN+rVV10", "program": "dft", "known_error": "On compounds of Ce, Yb and the actinides in our tests, it told rightly whether a magnet has a net moment or is an antiferromagnet in 29 of 41, and gave moments to 30 of 43 that have no magnetic order."}, "notes": ["The moments are spins alone, and a site's is that within a sphere whose radius is about 0.4 of its atom's shortest bond.", "A label such as I1 counts that element's sites, in the structure's order.", "The values with spin–orbit coupling rest on a further run, with no atom moved and the spins started along c. All the others leave it out. A small change in an actinide's spin doesn't show that the coupling matters little.", "The polarisation is averaged over about 0.1 eV.", "A partly filled 5f shell has several states in r²SCAN, and a calculation can end in one that is up to 0.1 eV per atom above the lowest, with another gap and another ranking of the magnetic orders. In our tests, r²SCAN's volumes for metals with moments on plutonium ran from 6% too small to 10% too large. In our tests, r²SCAN put plutonium's dihalides, Pu₂Cl₅ and Pu₂Br₅ 50 to 150 meV per atom below mixtures of the metal and the trihalide. That is doubtful, since a study of the phase diagram of Pu and PuCl₃ found no lower chloride (Los Alamos report LADC-5728).", "The moments on plutonium are the spins alone, without the orbital moment, which opposes the spin and is usually as large or larger. The real moments on plutonium, and their order, may be quite different, and in many such metals they vanish. With five 5f electrons plutonium's real moment is about 1 μB at most, and with six it is zero, so a larger spin here doesn't mean a larger real moment.", "Without a U, r²SCAN+rVV10 can turn an insulating oxide or halide with moments into a metal.", "r²SCAN+rVV10 can give a metal moments that are too large, or that the real one lacks, and can choose the wrong order."], "caution": "Some of these results are doubtful; see the notes after them.", "values": {"magnetic_order": "ferromagnetic", "kind_of_order_is_decided_in_this_method": false, "net_moment_μB_per_formula_unit": 16.0, "magnetisation_T": 0.4, "site_moments_μB": {"Pu": [5.05, 5.02], "I1": -0.05, "I2": -0.05, "I3": -0.05}, "spin_polarisation_at_fermi_level_percent": 100, "whole_band_gap_of_the_insulating_spin_eV": 3.83, "with_spin_orbit": {"sizes_of_spin_moments_μB": {"Pu": 4.87}, "net_spin_moment_μB_per_formula_unit": 15.58}, "without_it_on_the_same_k_points": {"sizes_of_spin_moments_μB": {"Pu": 5.04}, "net_spin_moment_μB_per_formula_unit": 16.0}, "list_of_orders_from_another_structure_or_filling": [{"order": "spins opposed in none of the Pu–Pu pairs at 4.36 Å, 2/3 at 4.54 Å and none at 6.81 Å", "energy_meV_per_magnetic_atom": -17.5}, {"order": "spins opposed in none of the Pu–Pu pairs at 4.36 Å, 2/3 at 4.54 Å and all at 6.81 Å", "energy_meV_per_magnetic_atom": -17.3}, {"order": "spins opposed in 2/3 of the Pu–Pu pairs at 4.36 Å, none at 4.54 Å and none at 6.81 Å", "energy_meV_per_magnetic_atom": -13.3}, {"order": "spins opposed in 2/3 of the Pu–Pu pairs at 4.36 Å, none at 4.54 Å and all at 6.81 Å", "energy_meV_per_magnetic_atom": -13.1}, {"order": "parallel spins", "energy_meV_per_magnetic_atom": 0}]}, "structure": {"cell": {"a": 8.882, "c": 6.834}, "sites": [["Pu", "3d", 0.1701, 0.8299, 0], ["I", "1a", 0, 0, 0.2658], ["I", "3d", 0.4992, 0.5008, 0.2651], ["I", "3d", 0.8317, 0.1683, 0.7491], ["Cl", "1b", "1/3", "2/3", 0.8048]], "relaxed_in": "r²SCAN+rVV10", "starting_structure": "a calculated one from the Alexandria database"}, "ground_state": {"method": "r²SCAN+rVV10", "program": "dft", "energy_above_hull_meV_per_atom": 36}, "notes_on_the_results": {"notes": ["By their coarse meshes of k-points, the list's energies can be several meV off.", "The runs in the list of orders had another structure, spin state or filling of the orbitals than the ground state, so their energies don't measure the coupling of its spins.", "The magnetic order is undecided, since an order that lay near or below parallel spins in rougher runs has no final run on this structure. The values are for the lowest that has one.", "This is the lowest state found from 13 collinear starts. The list's distances and energies, per Pu, are from rougher runs with fewer k-points, on the structure to which parallel spins first relaxed. With the two compared states relaxed and with the full k-points, the best other state lies 6.5 meV per Pu higher. The list leaves out further states, from −6.0 up.", "Parallel spins gain 26 meV per Pu by a distortion that changes the crystal's symmetry, to which an opposed order led. Much of that gain may come from another filling of the f orbitals, and not from the atoms' moves.", "A distortion to a lower symmetry strains the crystal by up to 0.3% and shifts atoms by up to 0.03 Å, which is averaged out in the structure that is given.", "Another order, which lay 6.0 meV per Pu below parallel spins in the rougher runs, has no final run on this state's structure. So their lead may be smaller.", "The ground state's Fermi level lies less than 0.1 eV above a gap of about 0.5 eV, with 1 electron between them for every 11 atoms. It is a half-metal, with its gap in the minority spin. DFT can miss strong correlation in the 5f bands of plutonium, so the real states at the Fermi level may be quite different."]}}